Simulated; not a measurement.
{"formula": "Ca4Ag2In", "space_group": "P6_3/mmc", "property": "electric field gradients and quadrupole couplings", "method": {"name": "r²SCAN", "program": "dft", "known_error": "In our tests on 74 crystals, 83 quadrupole couplings of various elements lay typically 10% from the measured ones, and within 25% four times in five, though small ones can be far off."}, "notes": ["The gradients are for atoms at rest. Vzz is the tensor's principal value of largest size. A coupling is the size of eQVzz/h, for the isotope's tabulated quadrupole moment Q (Stone, IAEA, INDC(NDS)-0833, 2021). A site's number counts its element's sites in the structure's order.", "Spin–orbit coupling is left out, which can move the gradients at and beside In. In our tests it moved some heavy elements' by next to nothing, and Bi's in Bi₂Se₃ by over half."], "caution": "Some of these results are doubtful; see the notes after them.", "structure": {"cell": {"a": 5.4, "c": 15.745}, "sites": [["Ca", "2a", 0, 0, 0], ["Ca", "2c", "1/3", "2/3", 0.25], ["Ca", "4f", "1/3", "2/3", 0.635], ["Ag", "4f", "1/3", "2/3", 0.0533], ["In", "2b", 0, 0, 0.25]], "relaxed_in": "r²SCAN", "starting_structure": "a calculated one from the Alexandria database"}, "values": {"sites": {"Ca1": {"Vzz_1e21_V_per_m2": 1.78, "asymmetry": 0.0, "isotope": "43Ca", "quadrupole_coupling_size_MHz": 1.76, "highest_NQR_line_MHz": 0.377}, "Ca2": {"Vzz_1e21_V_per_m2": 1.58, "asymmetry": 0.0, "isotope": "43Ca", "quadrupole_coupling_size_MHz": 1.56, "highest_NQR_line_MHz": 0.335}, "Ca3": {"Vzz_1e21_V_per_m2": -0.41, "asymmetry": 0.0, "isotope": "43Ca", "quadrupole_coupling_size_MHz": 0.404, "highest_NQR_line_MHz": 0.087}, "Ag": {"Vzz_1e21_V_per_m2": 6.79, "asymmetry": 0.0}, "In": {"Vzz_1e21_V_per_m2": 15.6, "asymmetry": 0.0, "Vzz_axis": "along c", "isotope": "115In", "quadrupole_coupling_size_MHz": 292, "highest_NQR_line_MHz": 48.7}}}, "ground_state": {"method": "r²SCAN", "program": "dft", "energy_above_hull_meV_per_atom": 62, "magnetic_order": "none"}, "notes_on_the_results": {"notes": ["By Löwdin's projections, In's p orbital along the axis of Vzz holds 0.88 electrons, and the two across it 1.07 each on average. These counts move charge from anions to cations, so they compare only between sites with like neighbours, and to about 0.03 electron. In our tests an imbalance of under 0.2 electron followed the gradient poorly.", "At Ca1, Ca2, Ca3 and Ag, a coarser mesh of k-points may change the gradient by up to a quarter, or by 0.04 × 10²¹ V/m² where it is small."]}, "run_times": {"this_property": ["r²SCAN single point with electric field gradients (14 atoms, 576 k-points): 15 s on 16 vCPUs (Intel Xeon).", "r²SCAN single point with electric field gradients (14 atoms, 324 k-points): 21 s on 4 vCPUs (AMD EPYC).", "r²SCAN single point (14 atoms, 324 k-points): 68 s on 4 vCPUs (Intel Xeon).", "Together these used 9.9 vCPU-minutes."]}}